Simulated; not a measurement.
{"formula": "ZrNBr", "space_group": "R-3m", "property": "point defect", "of": {"defect": "N vacancy"}, "method": {"name": "r²SCAN+rVV10 supercell at one k-point, searched from several starting structures in PBEsol, corrected for its size, and set against HSE06's band edges", "program": "VASP 6.6.1, with our DFT code for the band edges and the permittivity, and pydefect 0.10.1 for the correction", "known_error": "Seven anion vacancies' levels were 0.6 eV from measured ones on average; formation energies were 0.5 eV off for Schottky and Frenkel pairs, nearly all in halides, and a like calculation of neutral oxygen vacancies was 0.8 eV off."}, "notes": ["Charges from +3 to +1 were calculated, in a supercell of 48 atoms whose images lie 9.6 Å apart. There, at one mean-value k-point, away from Γ, VASP relaxed five defect structures with PBEsol, and then, with r²SCAN+rVV10, the best at each charge that the defect held. A relaxation stops, often at its first step in the second functional, once it is predicted to gain under 4 meV more in the first or 8 meV in the second, and that gain is counted. One that runs out of steps may have up to 50 meV left. The size correction (after Kumagai and Oba) uses a static permittivity of 5.9 to 14.4 by axis.", "The remaining notes are on the crystal's structure and ground state.", "The gap in r²SCAN+rVV10 is typically 20 to 30% too narrow, by our tests."], "caution": "Some of these results are doubtful; see the notes after them.", "structure": {"cell": {"a": 3.641, "c": 29.342}, "sites": [["Zr", "6c", 0, 0, 0.1224], ["N", "6c", 0, 0, 0.1961], ["Br", "6c", 0, 0, 0.3884]], "relaxed_in": "r²SCAN+rVV10", "starting_structure": "a calculated one from the Materials Project"}, "values": {"host_band_gap_eV": 2.37, "stable_charges": [3, 2, 1, 0], "further_charges_may_be_stable": true, "transition_levels": [{"charges": "+3/+2", "above_valence_band_eV": 0.34, "below_conduction_band_eV": 2.03}, {"charges": "+2/+1", "above_valence_band_eV": 0.85, "below_conduction_band_eV": 1.52}, {"charges": "+1/0", "above_valence_band_eV": null, "below_conduction_band_eV": null}], "formation_energy_with_fermi_level_at_valence_band_top_eV": {"+3": -2.78, "+2": -2.44, "+1": -1.6, "0": null}, "formation_energy_with_fermi_level_in_mid_gap_eV": -0.41, "growth_for_these_energies": {"favours_the_defect": "most", "chemical_potentials_from_elements_at_0_K_eV": {"N": -3.01}, "in_equilibrium_with": ["solid ZrBr₃", "solid ZrN from our own calculations"]}, "opposite_growth": {"chemical_potentials_from_elements_at_0_K_eV": {"N": -1.03}, "in_equilibrium_with": ["N₂ gas at 1000 K and 1 bar"], "adds_to_formation_energy_eV": 1.98}, "unpaired_electrons": {"+3": 0, "+2": 1, "+1": 0}, "capture_of_a_carrier": {"charge_before": 2, "captures": "electron", "zero_phonon_line_eV": 1.52, "relaxation_energy_eV": 0.42, "mean_phonon_energy_meV": 49, "huang_rhys_factor": 8.5, "classical_barrier_to_nonradiative_capture_eV": 0.73, "emission_peak_if_radiative_eV": 1.1, "emission_width_at_300_K_eV": 0.39}}, "ground_state": {"method": "r²SCAN+rVV10", "program": "our DFT code", "energy_above_hull_meV_per_atom": 0, "magnetic_order": "none"}, "notes_on_the_results": {"notes": ["Aligned by the mean electrostatic potential, HSE06's valence-band top lies 0.40 eV below r²SCAN+rVV10's, and its conduction-band bottom 0.24 eV above r²SCAN+rVV10's, whose gap is 1.73 eV with the supercell's settings. Unless it is said below, a deep level stays put while those edges move, so its depth changes by that edge's shift.", "The level (+1/0) isn't settled: at a charge of 0, its electron might trap itself in so polar a crystal, and no distortion that would trap it was calculated. It isn't known whether the defect can turn negative.", "At a charge of +3, its 4 nearest Zr (at first 2.15 Å away) move about 0.25 Å outwards. At a charge of +2, with one unpaired electron and 74% of the atoms' spin on four Zr, its 4 nearest Zr (at first 2.15 Å away) move about 0.15 Å outwards. At a charge of +1, its 4 nearest Zr (at first 2.15 Å away) move about 0.05 Å outwards.", "At a charge of +2 the defect can capture an electron from the conduction-band bottom, which frees 1.52 eV. The atoms then move, by 1.7 amu^½ Å in mass-weighted distance, and give 0.42 eV to phonons, so the emission peaks at 1.10 eV. Of that relaxation, 0.17 eV is the correction for the cell's size, mostly for the ions' polarisation beyond it. The motion and its forces are only those within the cell. By the forces that set off that motion, the phonons' mean energy is 49 meV, and so the Huang–Rhys factor is 8.5. That makes the band 0.34 eV wide at half its height in the cold, and 0.39 eV at 300 K. The two states' parabolas cross 0.73 eV up, which is the classical barrier to capture without light. Any error in HSE06's gap passes into these energies. Stiff modes rule the phonons' mean energy, so the Huang–Rhys factor is a lower bound. In our tests in GaN, this method's emission peaks were 0.15 to 0.9 eV too low.", "These further numbers aren't settled. With a calculated band mass of 0.81 free-electron masses, a hydrogen-like model would bind the electron at a charge of 0 by roughly 0.097 eV.", "These numbers aren't settled, and are only for information. With the Fermi level at the valence-band top, the formation energy came out at 0.67 eV or less at a charge of 0. A bound isn't a run's energy, but that of the next charge with a weakly bound carrier added.", "Br₂ and N₂ are taken as no richer than at 1000 K and 1 bar, and all else is at 0 K. With the Fermi level less than 1.60 eV above the valence-band top its energy is below zero, so it would form until it had pushed the Fermi level back.", "The level (+3/+2) lies inside r²SCAN's own valence band, and would leave the gap if it moved with that edge to HSE06's."]}, "run_times": {"this_property": ["Our DFT code, r²SCAN single point, 2 runs (6 atoms): 6 s (100 k-points) and 9 s (432 k-points) on 4 vCPUs (AMD EPYC).", "Our DFT code, r²SCAN single point with band energies, 2 runs (6 atoms, 100 k-points): 7 s (bands at 33 k-points) and 8 s (bands at 81 k-points) on 4 vCPUs (AMD EPYC).", "Our DFT code, HSE06 single point with band energies (6 atoms, 100 k-points, bands at 1 k-point): 21 s on 16 vCPUs (AMD EPYC).", "Our DFT code, r²SCAN single point with band energies (6 atoms, 169 k-points, bands at 4 k-points): 6 s on 4 vCPUs (AMD EPYC).", "Our DFT code, r²SCAN DFPT Γ-point phonons, permittivity and Born charges with their ground state (6 atoms, 169 k-points, further k-points of its own for the field's response): 14 s on 16 vCPUs (AMD EPYC).", "pydefect, finite-size charge corrections, 10 runs: 2 to 3 s each on 4 vCPUs (AMD EPYC), summing to 24 s.", "Its runs, timed or not, include those on the perfect crystal, and any on an element, but not those behind its hull of competing phases."]}}